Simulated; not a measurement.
{"formula": "SrIn2TiF8", "space_group": "P2/m", "property": "phonon spectrum", "method": {"name": "harmonic phonons by finite displacements in r²SCAN+U+rVV10", "program": "Our DFT code for the forces and phonopy 4.13 for the interpolation, with our own scripts for the force constants and sums", "known_error": "In our tests of r²SCAN, 11 of 136 crystals with a measured structure had an imaginary mode, and in 7 crystals whose lowest mode was at 20i to 73i cm⁻¹, VASP's lay within 9 cm⁻¹ of it."}, "notes": ["The force constants are from frozen waves at 8 distinct wavevectors, on a superlattice that is at least 8 Å across.", "The LO–TO splitting is from Born charges and ε∞ found by perturbation theory in our DFT code with r²SCAN+U.", "The optical frequencies at Γ are without the shift of the longitudinal modes.", "The zone's boundary is listed only where a wave doubles the cell.", "The dispersion's lines are in the reciprocal axes of the conventional cell, and run from Γ up to the wave that doubles the primitive cell. A point with * is interpolated, which is least sure for the lowest branches, and can make a real mode imaginary. At ζ = 0 the longitudinal modes have their shift for that direction. On a superlattice under 10 Å across, a low mode with * can be off by half or more, as one was in our test of HfVGe.", "A negative frequency is an imaginary one.", "Wavevectors q are in the reciprocal axes of the conventional cell.", "The remaining notes are on the crystal's structure and ground state.", "In our tests on five chlorides and bromides, the gap in r²SCAN with a U was up to 1.5 eV too narrow. We have tested no fluoride, whose gap may be several eV too narrow."], "caution": "Some of these results are doubtful; see the notes after them.", "structure": {"cell": {"a": 4.404, "b": 7.228, "c": 6.356, "beta": 94.03}, "sites": [["Sr", "1a", 0, 0, 0], ["In", "2l", 0.5, 0.2577, 0.5], ["Ti", "1b", 0, 0.5, 0], ["F", "2m", 0.4625, 0, 0.2362], ["F", "2n", 0.358, 0.5, 0.1664], ["F", "4o", 0.119, 0.3024, 0.8245]], "relaxed_in": "r²SCAN+U+rVV10 (U = 1.4 eV on Ti)", "starting_structure": "a calculated one from the Alexandria database"}, "values": {"has_imaginary_modes": true, "most_imaginary_frequency_cm-1": -73, "most_imaginary_at": "q = (1/2, 0, 1/2)", "highest_frequency_cm-1": 686, "optical_frequencies_at_gamma_cm-1": [-61, -31, 32, 40, 48, 62, 80, 100, 106, 123, 124, 129, 136, 137, 160, 174, 182, 187, 223, 235, 248, 248, 264, 308, 320, 328, 337, 420, 465, 474, 540, 592, 599], "highest_longitudinal_frequency_at_gamma_cm-1": 686, "frequencies_at_zone_boundary_cm-1": {"q = (1/2, 0, 1/2)": [-73, -49, -20, 15, 29, 45, 46, 55, 67, 88, 96, 106, 110, 114, 131, 141, 156, 177, 189, 192, 195, 230, 237, 239, 246, 270, 289, 312, 329, 332, 417, 470, 486, 516, 601, 629], "q = (0, 1/2, 1/2)": [-72, 34, 38, 48, 50, 54, 55, 56, 74, 81, 88, 105, 123, 125, 128, 137, 149, 176, 178, 188, 197, 223, 235, 239, 254, 278, 309, 315, 319, 345, 439, 472, 484, 541, 593, 637], "q = (1/2, 1/2, 1/2)": [-71, -53, -28, 4, 20, 42, 50, 62, 85, 89, 99, 106, 108, 112, 144, 149, 167, 172, 175, 198, 204, 217, 227, 248, 249, 269, 291, 307, 311, 346, 417, 469, 480, 530, 601, 628], "q = (1/2, 1/2, 0)": [-69, 19, 30, 32, 41, 43, 54, 77, 79, 84, 91, 96, 105, 113, 149, 156, 160, 182, 184, 193, 215, 218, 218, 233, 245, 264, 299, 304, 319, 341, 433, 464, 488, 513, 603, 644], "q = (0, 1/2, 0)": [-66, -40, 25, 32, 38, 45, 60, 61, 65, 82, 116, 117, 120, 122, 132, 142, 152, 152, 178, 184, 223, 226, 237, 260, 260, 264, 308, 318, 335, 348, 420, 464, 472, 592, 593, 599], "q = (0, 0, 1/2)": [-64, -43, 30, 32, 35, 43, 49, 56, 78, 87, 95, 113, 126, 128, 135, 142, 157, 158, 162, 180, 194, 228, 243, 245, 268, 274, 318, 318, 325, 337, 436, 475, 492, 512, 593, 669], "q = (1/2, 0, 0)": [-56, -47, 28, 29, 43, 48, 53, 55, 78, 86, 88, 94, 111, 116, 122, 152, 158, 180, 183, 188, 210, 228, 231, 231, 240, 269, 300, 320, 324, 329, 432, 466, 490, 500, 602, 654]}, "dispersion_cm-1": {"(ζ, 0, 0)": {"ζ = 0": [-51, -31, 0, 0, 0, 32, 40, 50, 68, 84, 100, 106, 123, 124, 130, 136, 137, 160, 174, 182, 187, 226, 248, 248, 260, 264, 314, 320, 328, 337, 420, 474, 490, 540, 592, 646], "ζ = 1/4*": [-45, -40, 26, 30, 31, 40, 46, 60, 80, 81, 90, 97, 110, 119, 125, 142, 164, 172, 174, 180, 191, 227, 236, 240, 250, 287, 293, 320, 326, 335, 424, 470, 491, 522, 597, 650], "ζ = 1/2": [-56, -47, 28, 29, 43, 48, 53, 55, 78, 86, 88, 94, 111, 116, 122, 152, 158, 180, 183, 188, 210, 228, 231, 231, 240, 269, 300, 320, 324, 329, 432, 466, 490, 500, 602, 654]}, "(0, ζ, 0)": {"ζ = 0": [-61, -31, 0, 0, 0, 32, 48, 62, 63, 80, 100, 106, 123, 124, 129, 137, 160, 169, 174, 187, 223, 226, 235, 248, 264, 291, 308, 320, 337, 340, 420, 465, 474, 582, 592, 599], "ζ = 1/4*": [-63, -37, 20, 22, 33, 46, 50, 56, 74, 88, 93, 110, 120, 125, 127, 145, 150, 167, 176, 185, 223, 227, 236, 249, 264, 280, 308, 320, 334, 346, 420, 464, 473, 587, 593, 599], "ζ = 1/2": [-66, -40, 25, 32, 38, 45, 60, 61, 65, 82, 116, 117, 120, 122, 132, 142, 152, 152, 178, 184, 223, 226, 237, 260, 260, 264, 308, 318, 335, 348, 420, 464, 472, 592, 593, 599]}, "(0, 0, ζ)": {"ζ = 0": [-44, -31, 0, 0, 0, 32, 40, 49, 78, 100, 106, 109, 123, 128, 136, 137, 160, 171, 174, 182, 187, 235, 248, 248, 253, 264, 316, 320, 328, 337, 420, 474, 490, 540, 592, 672], "ζ = 1/4*": [-50, -38, 21, 23, 34, 43, 45, 49, 70, 87, 102, 117, 123, 127, 131, 149, 155, 165, 169, 177, 192, 230, 244, 245, 262, 270, 316, 320, 327, 337, 427, 475, 491, 527, 593, 671], "ζ = 1/2": [-64, -43, 30, 32, 35, 43, 49, 56, 78, 87, 95, 113, 126, 128, 135, 142, 157, 158, 162, 180, 194, 228, 243, 245, 268, 274, 318, 318, 325, 337, 436, 475, 492, 512, 593, 669]}}, "density_of_states": {"bin_width_cm-1": 40, "percent_of_modes": [8, 11, 12, 9, 11, 8, 6, 8, 4, 0, 3, 3, 3, 2, 2, 3, 1, 0], "percent_imaginary": 5.8}, "mean_frequency_cm-1": null, "zero_point_energy_meV_per_atom": null, "vibrational_entropy_J_per_K_mol_atoms": null, "isochoric_heat_capacity_J_per_K_mol_atoms": null}, "ground_state": {"method": "r²SCAN+U+rVV10", "program": "our DFT code", "energy_above_hull_meV_per_atom": 143, "magnetic_order": "none"}, "notes_on_the_results": {"notes": ["There are imaginary modes at 8 of the 8 wavevectors that were calculated. The lowest calculated mode is 73i cm⁻¹ at q = (1/2, 0, 1/2). It has 49% of its kinetic energy on Sr and 44% on F. F moves furthest. So the crystal would distort at 0 K, unless zero-point motion prevents it. Heat can make such a structure stable, which harmonic phonons can't show.", "The sums over the modes don't count as values, since they need every mode to be real. With every imaginary mode, which is 5.8% of all, taken as a real one of the same size, the sums over the zone give a mean frequency of 215 cm⁻¹, a zero-point energy of 40.1 meV per atom, and at 298 K an entropy of 34.5 and a heat capacity of 22.1 J/(K·mol of atoms). The lowest gap in the spectrum runs from 348 to 415 cm⁻¹.", "The remaining notes are on the crystal's structure and ground state.", "The crystal's strongest bonds, judged by their lengths, formed layers before its relaxation, and now form a three-dimensional network."]}, "run_times": {"this_property": ["Our DFT code, r²SCAN+U+rVV10 single point, 102 runs: from 6 s (12 atoms, 160 k-points) to 62 s (24 atoms, 80 k-points) on 16 vCPUs, summing to 43 min.", "Our DFT code, r²SCAN+U DFPT permittivity and Born charges with their ground state (12 atoms, 120 k-points, further k-points of its own for the field's response): 59 s on 16 vCPUs (Intel Xeon).", "phonopy, phonon spectrum and thermal properties from given force constants (12 atoms): 4 s on 4 vCPUs (AMD EPYC).", "phonopy, phonon density of states from given force constants (12 atoms): 3 s on 4 vCPUs (AMD EPYC).", "phonopy, phonon dispersion from given force constants (12 atoms): 2 s on 4 vCPUs (AMD EPYC).", "Together these used 12 vCPU-hours."]}}